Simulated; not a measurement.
{"formula": "NH4(H2O2)F", "space_group": "Pnma", "property": "orbital make-up of the electronic states", "method": {"name": "r²SCAN+rVV10, with Löwdin's projections of the states", "program": "our DFT code", "known_error": "In our tests on 61 crystals, our DFT code and VASP agreed within 0.05 eV on a centre and 1 point on a share nine times in ten, but another choice of orbitals often changes a share by 10 to 60% of itself, and typically moves a centre by 0.1 eV, or by 0.3 for an early metal's d and 0.7 for a metal's p."}, "notes": ["Our DFT code projects the states on free atoms' orbitals, made orthogonal by Löwdin's method, and our own script averages over energy, so counts and shares are approximate.", "A shell's centre is the mean energy of the middle 80% of its filled states, over all its element's atoms, and its marks are the means around their 10% and 90% points. Its count includes its share of the bonds, so a formally empty shell has one too.", "What a shell has below the lowest energy that is counted, as in the 2s bands of N, O and F, is left out, so its count can be short.", "Energies are from the valence-band top, and states are counted down to −12 eV. A shell may have gaps between its marks, so its centre is a mean and needn't be a level. Weight in a distant band can pull a mark far out, and the centre too.", "The shares of the highest filled and the lowest empty state are means over any states that are degenerate with them. Those within 0.3 eV can differ, since a flatter band nearby can outweigh that state.", "The rest of the states lies in shells that aren't named, such as most elements' outer s, or in no orbital, as between the atoms.", "The remaining notes are on the crystal's structure and ground state.", "In a crystal of molecules, the gap in r²SCAN+rVV10 was typically 35 to 45% narrower than by G₀W₀ in our tests."], "values": {"filled_shells": {"N 2p": {"electrons_per_atom": 4.2, "centre_eV": -7.01, "lower_mark_eV": -7.8, "upper_mark_eV": -4.2}, "H 1s": {"electrons_per_atom": 0.4, "centre_eV": -7.14, "lower_mark_eV": -7.9, "upper_mark_eV": -5.8}, "O 2p": {"electrons_per_atom": 4.5, "centre_eV": -3.86, "lower_mark_eV": -7.3, "upper_mark_eV": 0.0}, "F 2p": {"electrons_per_atom": 5.7, "centre_eV": -2.82, "lower_mark_eV": -5.3, "upper_mark_eV": -2.0}}, "shares_within_0.3_eV_of_the_valence_band_top_percent": {"O 2p": 96, "N 2p": 2, "F 2p": 1, "the rest": 1}, "shares_within_0.3_eV_of_the_conduction_band_bottom_percent": {"O 2p": 75, "H 1s": 6, "F 2p": 1, "the rest": 18}, "shares_of_the_highest_filled_state_percent": {"O 2p": 97, "N 2p": 2, "the rest": 1}, "shares_of_the_lowest_empty_state_percent": {"O 2p": 71, "H 1s": 9, "F 2p": 1, "the rest": 20}}, "structure": {"cell": {"a": 7.65, "b": 9.048, "c": 4.36}, "sites": [["N", "4c", 0.1947, 0.25, 0.225], ["H", "4c", 0.2677, 0.25, 0.0254], ["H", "4c", 0.2782, 0.25, 0.4128], ["H", "8d", 0.0185, 0.5957, 0.2721], ["H", "8d", 0.117, 0.157, 0.2331], ["O", "8d", 0.0298, 0.5019, 0.6596], ["F", "4c", 0.4076, 0.25, 0.7165]], "relaxed_in": "r²SCAN+rVV10", "starting_structure": "a measured one from the Crystallography Open Database"}, "ground_state": {"method": "r²SCAN+rVV10", "program": "our DFT code", "energy_above_hull_meV_per_atom": 271, "magnetic_order": "none"}, "notes_on_the_results": {"notes": ["The remaining notes are on the crystal's structure and ground state.", "Its volume ends 8% smaller than in the measured structure from which it began. The calculation leaves out thermal and zero-point expansion."]}, "run_times": {"this_property": ["Our DFT code, r²SCAN+rVV10 single point with density of states (40 atoms, 72 k-points, 624-point k-mesh for the density of states): 32 s on 16 vCPUs (Intel Xeon)."]}}